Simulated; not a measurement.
{"material": "Ir(001) on Bi₂O₃(−101) (bismite structure)", "family": "metal films on oxides and halides", "design": {"metal": "Ir(001)", "substrate": "Bi2O3(-101)"}, "interface": "Ir(001) on Bi₂O₃(−101) (bismite structure)", "metal_structure": "fcc", "model": "A clean film on a clean face, at 0 K. It is strained to a common cell with at least six of its atoms to a layer, and never to a smaller one or a multiple of that, even where the two lattices match, so it usually meets the face at many different sites. The work of adhesion is the work to part them, or twice the metal's surface energy if that is less. The contact angle follows from it by the Young–Dupré equation.", "method": "r²SCAN+rVV10 with PAW at 450 eV, in the DFT code. The learned potential PET-MAD searched for the face's reconstruction and the film's placing, and DFT relaxed the lowest that it found, with the ceramic's lower half held and the film's outer layers rigid. There is no dipole correction. Each material's crystal and surface energy, and an insulator's band edges, were calculated once beforehand, and aren't among this design's timed runs.", "check_against_measurements": {"summary": "The work of adhesion was compared with published wetting, mostly read at second hand (Harding 1970, Ogino 1973, Li 1992, Gladkikh 2015, and others). Nearly all is of liquid drops, whose works were divided by 0.78, the median ratio of the liquids' measured tensions to the calculated surface energies. On 46 pairs, changes were 0.73 J/m² off, against 0.84 for predicting none, but changes of substrate alone were no better than predicting none, and Fe, Co and Ni on silica came out about 1 J/m² too low. So the least change is supported only for a change of metal. A single contact angle, fitted to all pairs, does better, at 0.60. Pairs that reacted in the laboratory were left out, though some are allowed here, such as Ti on MgO. The angle was not scored, and the height and the barrier are unchecked. Three pairs that were found later, on Y₂O₃ and BaTiO₃, were missed by 0.4 to 0.6 J/m², and leave those figures nearly as they are. Only 16 of the listed crystals were compared, so the rest are unchecked, as are films of Sb, Bi and compounds.", "properties": {"work of adhesion": {"bar": "missed, with an error in a change of 0.73 J/m² where at most 0.45 was allowed, and 73% of signs right where 80% were needed", "least_change_taken_as_resolved": "0.8 J/m²"}}, "failed": {"a work of adhesion's change between two substrates": "an error in a change of 0.68 J/m², against a bar of 0.45 and 0.60 for predicting no change"}}, "warnings": ["There is no spin–orbit coupling, which weakens the bonds of metallic bismuth, and lowers the conduction edge of a compound of lead or bismuth."], "work_of_adhesion_J_per_m2": 1.6, "work_to_part_J_per_m2": 1.6, "work_to_part_before_sides_relax_J_per_m2": 2.61, "work_to_part_by_PET_MAD_J_per_m2": 0.95, "given_back_as_sides_relax_J_per_m2": {"film": 0.09, "ceramic": 0.92}, "contact_angle_degrees": 123, "metal_surface_energy_J_per_m2": 3.55, "ceramic_surface_energy_mean_of_both_faces_J_per_m2": 0.58, "first_layer_above_highest_ceramic_atom_angstrom": 2.05, "first_layer_to_nearest_ceramic_atom": {"Ir–O": {"least_angstrom": 1.9, "mean_angstrom": 3.08, "film_atoms": 8, "film_atoms_near_the_least": 2, "near_means_within_angstrom": 0.35}, "Ir–Bi": {"least_angstrom": 2.72, "mean_angstrom": 3.15, "film_atoms": 8, "film_atoms_near_the_least": 4, "near_means_within_angstrom": 0.35}}, "in_the_top_angstrom_of_a_cell_of_the_bare_face": "4 Bi and 5 O", "area_angstrom2": 60.5, "film_principal_strains": [0.0534, -0.0231], "angle_as_laid_between_film_shortest_in_plane_bond_and_face_shortest_repeat_degrees": 47.2, "k_mesh": [4, 3, 1], "electron_barrier_with_HSE06_edges_eV": 1.8, "ceramic_HSE06_gap_on_its_mesh_eV": 3.32, "barrier_range_over_the_middle_atoms_eV": 0.68, "barrier_definition": "The bulk's HSE06 conduction edge, lined up on the electrostatic potential at the slab's middle atoms, less the slab's r²SCAN+rVV10 Fermi level. The range is the span of those atoms' line-ups. That span is between single sites of a thin, relaxed slab, and isn't the mean's error. In 173 test designs the innermost atoms alone moved the mean by at most about 0.25 eV.", "bulk_HSE06_and_r2SCAN_edges_seconds_on_16_CPUs": 382, "crystals": ["Bi₂O₃ is indexed in P21/c, with a = 5.855 Å, b = 8.078 Å, c = 7.450 Å, β = 112.7°, as DFT relaxed it. It started from the Crystallography Open Database's entry 1526458, which PET-MAD relaxed first."], "structure_relaxed_by_PET_MAD": {"cell_angstrom": [[7.492, 0.0, 0.0], [0.0, 8.078, 0.0], [0.0, 0.0, 28.116]], "elements": ["O", "O", "Bi", "Bi", "O", "O", "Bi", "Bi", "O", "O", "O", "O", "Bi", "Bi", "O", "O", "Bi", "Bi", "O", "O", "O", "O", "Bi", "Bi", "O", "O", "Bi", "Bi", "O", "O", "O", "O", "Bi", "Bi", "O", "O", "Bi", "Bi", "O", "O", "Ir", "Ir", "Ir", "Ir", "Ir", "Ir", "Ir", "Ir", "Ir", "Ir", "Ir", "Ir", "Ir", "Ir", "Ir", "Ir", "Ir", "Ir", "Ir", "Ir", "Ir", "Ir", "Ir", "Ir", "Ir", "Ir", "Ir", "Ir", "Ir", "Ir", "Ir", "Ir"], "positions_angstrom": [[3.703, 2.321, 5.659], [6.666, 3.661, 6.012], [1.277, 2.805, 5.5], [4.377, 0.269, 5.749], [2.112, 4.674, 5.866], [6.638, 0.761, 6.08], [4.543, 4.333, 5.652], [0.209, 6.964, 5.895], [2.162, 7.916, 6.366], [5.519, 6.319, 6.51], [1.11, 2.402, 7.571], [4.345, 0.461, 7.842], [6.369, 2.328, 7.797], [1.833, 4.733, 8.411], [0.348, 6.73, 7.961], [4.498, 4.21, 7.813], [2.276, 0.233, 8.463], [5.592, 5.94, 8.602], [7.208, 4.432, 9.211], [2.94, 6.463, 9.43], [6.127, 1.928, 10.717], [2.093, 4.044, 10.556], [3.95, 2.419, 11.08], [7.071, 8.097, 11.548], [4.753, 4.362, 11.339], [1.225, 1.769, 11.875], [7.51, 3.707, 11.352], [3.213, 5.896, 11.664], [5.039, 7.479, 12.167], [0.595, 5.986, 12.369], [3.919, 2.093, 13.207], [7.086, 0.512, 13.627], [1.584, 1.566, 13.992], [4.771, 3.983, 14.404], [2.516, 7.727, 13.74], [7.568, 3.914, 14.872], [4.861, 8.174, 14.215], [1.152, 5.984, 14.375], [2.867, 4.82, 13.669], [5.634, 6.113, 14.908], [9.407, 5.933, 16.983], [7.537, 3.779, 16.776], [9.41, 9.911, 16.96], [7.52, 7.964, 16.983], [5.612, 5.973, 16.873], [11.247, 3.866, 16.948], [5.608, 9.914, 16.943], [11.221, 7.958, 16.992], [11.264, 5.888, 18.779], [9.33, 3.902, 18.763], [11.252, 9.968, 18.819], [9.366, 7.933, 18.829], [7.474, 5.918, 18.766], [5.673, 3.926, 18.733], [7.495, 9.995, 18.775], [5.628, 7.918, 18.802], [9.373, 5.908, 20.699], [7.5, 3.889, 20.699], [9.373, 9.947, 20.699], [7.5, 7.928, 20.699], [5.627, 5.908, 20.699], [11.246, 3.889, 20.699], [5.627, 9.947, 20.699], [11.246, 7.928, 20.699], [11.246, 5.908, 22.616], [9.373, 3.889, 22.616], [11.246, 9.947, 22.616], [9.373, 7.928, 22.616], [7.5, 5.908, 22.616], [5.627, 3.889, 22.616], [7.5, 9.947, 22.616], [5.627, 7.928, 22.616]]}, "structure_relaxed_by_DFT": {"cell_angstrom": [[7.492, 0.0, 0.0], [0.0, 8.078, 0.0], [0.0, 0.0, 28.116]], "elements": ["O", "O", "Bi", "Bi", "O", "O", "Bi", "Bi", "O", "O", "O", "O", "Bi", "Bi", "O", "O", "Bi", "Bi", "O", "O", "O", "O", "Bi", "Bi", "O", "O", "Bi", "Bi", "O", "O", "O", "O", "Bi", "Bi", "O", "O", "Bi", "Bi", "O", "O", "Ir", "Ir", "Ir", "Ir", "Ir", "Ir", "Ir", "Ir", "Ir", "Ir", "Ir", "Ir", "Ir", "Ir", "Ir", "Ir", "Ir", "Ir", "Ir", "Ir", "Ir", "Ir", "Ir", "Ir", "Ir", "Ir", "Ir", "Ir", "Ir", "Ir", "Ir", "Ir"], "positions_angstrom": [[3.703, 2.321, 5.659], [6.666, 3.661, 6.012], [1.277, 2.805, 5.5], [4.377, 0.269, 5.749], [2.112, 4.674, 5.866], [6.638, 0.761, 6.08], [4.543, 4.333, 5.652], [0.209, 6.964, 5.895], [2.162, 7.916, 6.366], [5.519, 6.319, 6.51], [1.11, 2.402, 7.571], [4.345, 0.461, 7.842], [6.369, 2.328, 7.797], [1.833, 4.733, 8.411], [0.348, 6.73, 7.961], [4.498, 4.21, 7.813], [2.276, 0.233, 8.463], [5.592, 5.94, 8.602], [7.208, 4.432, 9.211], [2.94, 6.463, 9.43], [6.149, 1.919, 10.67], [2.094, 4.021, 10.532], [3.981, 2.395, 11.059], [7.107, 8.065, 11.492], [4.766, 4.347, 11.262], [1.239, 1.728, 11.81], [7.523, 3.69, 11.335], [3.229, 5.873, 11.632], [5.064, 7.48, 12.085], [0.638, 5.978, 12.272], [3.961, 2.078, 13.176], [7.125, 0.459, 13.576], [1.562, 1.549, 13.955], [4.754, 3.974, 14.41], [2.525, 7.717, 13.708], [7.569, 3.9, 14.863], [4.858, 8.15, 14.154], [1.169, 5.964, 14.321], [2.851, 4.768, 13.613], [5.635, 6.101, 14.867], [9.406, 5.954, 16.961], [7.547, 3.79, 16.761], [9.394, 9.898, 16.943], [7.504, 7.971, 16.975], [5.588, 6.01, 16.833], [11.234, 3.859, 16.93], [5.615, 9.924, 16.952], [11.212, 7.975, 16.973], [11.265, 5.896, 18.739], [9.342, 3.902, 18.726], [11.245, 9.981, 18.778], [9.364, 7.935, 18.79], [7.468, 5.9, 18.71], [5.667, 3.92, 18.694], [7.495, 9.989, 18.752], [5.622, 7.922, 18.764], [9.368, 5.919, 20.66], [7.495, 3.899, 20.66], [9.368, 9.958, 20.66], [7.495, 7.938, 20.66], [5.622, 5.919, 20.66], [11.241, 3.899, 20.66], [5.622, 9.958, 20.66], [11.241, 7.938, 20.66], [11.24, 5.919, 22.577], [9.368, 3.899, 22.577], [11.24, 9.958, 22.577], [9.368, 7.938, 22.577], [7.495, 5.919, 22.577], [5.622, 3.899, 22.577], [7.495, 9.958, 22.577], [5.622, 7.938, 22.577]]}, "notes_on_the_results": {"warnings": ["The ceramic's top, from which the height is taken, is at its highest O, and 0.78 Å above the bare face's. Of the atoms in its outer 1 Å, 3 of 6 O have risen by 0.20 to 1.18 Å and 4 of 4 Bi have risen by 0.21 to 0.41 Å. The rest have kept their heights within 0.1 Å.", "The ceramic itself would cleave for less than the work of adhesion, at 1.16 J/m²."]}, "run_times": ["search of a film's placings with PET-MAD (72 atoms): 95 s on 16 vCPUs (AMD EPYC).", "r²SCAN+rVV10 relaxation of a slab, 5 runs (32 to 72 atoms): 22 to 261 s each on 16 vCPUs (AMD EPYC).", "r²SCAN+rVV10 levels of a slab (72 atoms): 85 s on 16 vCPUs (Intel Xeon)."]}